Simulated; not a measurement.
{"formula": "Cr2O3", "space_group": "R-3c", "property": "the electronic permittivity and Born charges in a chosen functional, on the same structure", "method": {"name": "the electrons' response, starting from the crystal as relaxed in r²SCAN+U (U = 1 eV on Cr)", "program": "our DFT code", "settings": {"functional": "pbesol"}, "run_in": "PBEsol", "as_run": ["Our DFT code calculated the response to a field by perturbation theory in PBEsol, on the structure from r²SCAN+U, in its magnetic order."], "by_quantity": ["birefringence: PBEsol, on the structure from r²SCAN+U, of the electrons alone, at long wavelengths; in size", "electronic permittivity: PBEsol, on the structure from r²SCAN+U", "refractive index: PBEsol, on the structure from r²SCAN+U, of the electrons alone, at long wavelengths"], "in_general": "Perturbation theory in the chosen functional, with no U, gives the electrons' response to a uniform field, with local fields and exchange and correlation. The structure and magnetic order stay the ground state's, so a difference between functionals is the electrons' alone. Against about 20 crystals' measurements, the mean permittivity in PBEsol was typically 10% high, in r²SCAN 4% high and in HSE06 2% off, more at narrow gaps. Our DFT code, or in a repeat VASP, gives the permittivity and the Born charges, and our own scripts impose the crystal's symmetry and the charges' sum rule, and take square roots for the indices."}, "structure": {"cell": {"a": 4.966, "c": 13.635}, "sites": [["Cr", "12c", 0, 0, 0.1525], ["O", "18e", 0.3057, 0, 0.25]], "relaxed_in": "r²SCAN+U (U = 1 eV on Cr)", "starting_structure": "a measured one from the Crystallography Open Database"}, "values": {"electronic_permittivity_in_PBEsol": 10.6, "refractive_index_in_PBEsol": 3.256, "birefringence_in_PBEsol": 0.092}, "notes_on_the_results": {"notes": ["Our DFT code calculated the response to a field by perturbation theory in PBEsol, on the structure from r²SCAN+U, in its magnetic order.", "Electronic permittivity ε∞, with the ions held: 10.40 in the plane of a and b and 11.00 along c, with a mean of 10.60. Well below the gap and above the vibrations, the mean gives a refractive index of 3.256, and the birefringence is 0.092, with the higher index for a field along c.", "Born charges in e, as means over directions: Cr +2.96, O −1.98 (principal values −2.74, −2.37 and −0.82)."]}, "run_times": {"this_calculation": ["Our DFT code, PBEsol single point (10 atoms, 98 k-points, spin-polarised): 6 s on 4 vCPUs (Intel Xeon).", "Our DFT code, PBEsol DFPT permittivity and Born charges with their ground state (10 atoms, 98 k-points, 128-point k-mesh for the field's response in a reduced basis, spin-polarised): 4.4 min on 4 vCPUs (Intel Xeon).", "Together these used 18 vCPU-minutes."]}}